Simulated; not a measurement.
{"formula": "AgZn2GaSe4", "space_group": "I-42m", "property": "point defect", "of": {"defect": "Al on Zn's site"}, "method": {"name": "DD-RSH-CAM supercell at one k-point, with the atoms held where r²SCAN left them after a search in PBEsol, and corrected for its size", "program": "VASP 6.6.1, with our DFT code for the band gap and the permittivities, and pydefect 0.10.1 for the correction", "known_error": "Seventeen donors' levels were 0.19 eV from measured ones on average, but the six deeper than 0.1 eV were 0.4 off and the worst 1.7."}, "notes": ["Charges from +1 to −1 were calculated, in a supercell of 48 atoms whose images lie 10.8 Å apart. There, at one mean-value k-point, away from Γ, VASP relaxed ten defect structures with PBEsol, and then, with r²SCAN, the best at each charge that the defect held. A relaxation stops, often at its first step in the second functional, once it is predicted to gain under 4 meV more in the first or 8 meV in the second, and that gain is counted. One that runs out of steps may have up to 50 meV left. The size correction (after Kumagai and Oba) uses a static permittivity of 10.0 to 10.1 by axis.", "Only the nearest neighbours are listed, so longer bonds may be left out.", "A shallow level's depth isn't the hybrid's own, since the model takes its mass and permittivity from the study in r²SCAN.", "The remaining notes are on the crystal's structure and ground state.", "r²SCAN puts Cu's and Ag's filled d levels too high, so such a compound's gap is typically 0.6 to 1.1 eV too narrow, and can close."], "caution": "The crystal's structure or ground state is in some doubt; see the notes after the results.", "structure": {"cell": {"a": 5.823, "c": 11.212}, "sites": [["Ag", "2a", 0, 0, 0], ["Zn", "4d", 0, 0.5, 0.25], ["Ga", "2b", 0, 0, 0.5], ["Se", "8i", 0.2346, 0.2346, 0.3707]], "relaxed_in": "r²SCAN", "starting_structure": "a calculated one from the Materials Project"}, "values": {"host_band_gap_eV": 2.38, "stable_charges": [1, 0], "transition_levels": [{"charges": "+1/0", "above_valence_band_eV": 2.36, "below_conduction_band_eV": 0.02, "kind": "shallow donor"}]}, "ground_state": {"method": "r²SCAN", "program": "our DFT code", "energy_above_hull_meV_per_atom": 9, "magnetic_order": "none"}, "notes_on_the_results": {"notes": ["VASP then ran DD-RSH-CAM on three of the defect's structures and on the perfect cell, with the atoms held. Those are the states that were stable in r²SCAN or might become so, and the hybrid hasn't tested any other charge. The valence-band top is the perfect cell's highest level, moved by r²SCAN's step from its k-point to the true top, and the gap of 2.4 eV is DD-RSH-CAM's by our DFT code. DD-RSH-CAM's share of exact exchange falls from 100% at short range to 14% at long range, which is the inverse of the crystal's electronic permittivity, and is half way between at 0.4 Å.", "As the Fermi level rises through the gap, the defect's charge goes from +1 to 0. (+1/0) is shallow: no deeper state of its electron was found, and a hydrogen-like model with a calculated band mass of 0.13 free-electron masses binds it by roughly 0.017 eV. No negative state was found to be stable in the gap (though the crossing (+1/−1) lies only 0.46 eV inside the conduction band).", "Counting from the valence-band top, the study from r²SCAN's energies, in HSE06's gap of 1.8 eV, has (+1/0) shallow, about 0.017 eV from the conduction-band bottom by a hydrogen-like model.", "At a charge of +1, it has 4 Se at 2.42 Å, where Zn had 4 Se at 2.47 Å.", "In DD-RSH-CAM some of the charge is in a band at a charge of 0, so that state is left out.", "At a charge of −1 the extra electrons spread widely from each of the search's usual starting structures that settled in PBEsol, whose conduction band lies too low. So three distorted starting structures were relaxed again at a k-point where that band lies 0.55 eV higher. The lowest structure that kept those electrons localised was relaxed in r²SCAN at the usual k-point, and kept them there too.", "These further numbers aren't settled. A state at a charge of 0 isn't counted, since some of the charge is in a band. If it is counted, then by DD-RSH-CAM's own states, at +1, 0 and −1, (+1/0) lies 0.59 eV inside the conduction band. The energy of so spread an electron depends on the cell. At its one k-point, the perfect crystal's lowest empty level lies 1.08 eV above the conduction-band bottom, and the electron gains up to 0.25 eV by exchange with itself.", "The remaining notes are on the crystal's structure and ground state.", "Learned potentials relaxed some other structures of this formula and put them higher, and DFT didn't calculate them, so one may still be lower."]}, "run_times": {"this_property": ["Our DFT code, r²SCAN DFPT permittivity and Born charges with their ground state (8 atoms, 147 k-points, 8×8×8 k-mesh for the density and further k-points of its own for the field's response): 54 s on 16 vCPUs (AMD EPYC).", "Our DFT code, RPA@r²SCAN dielectric matrix at one q-point with its ground state (8 atoms, 4 k-points, 793 empty bands, 150 eV screening cutoff): 17 s on 16 vCPUs (AMD EPYC).", "Our DFT code, DD-RSH-CAM single point (8 atoms, 75 k-points): 33 s on 16 vCPUs (AMD EPYC).", "Our DFT code, r²SCAN single point (8 atoms, 75 k-points): 5 s on 4 vCPUs (Intel Xeon 6975P-C).", "Our DFT code, HSE06 single point (8 atoms, 75 k-points): 35 s on 16 vCPUs (AMD EPYC).", "Our DFT code, r²SCAN single point with band energies (8 atoms, 5×5×5 k-mesh, bands at 4 k-points): 9 s on 4 vCPUs (AMD EPYC).", "Our DFT code, r²SCAN DFPT Γ-point phonons, permittivity and Born charges with their ground state (8 atoms, 147 k-points, 8×8×8 k-mesh for the density and further k-points of its own for the field's response): 74 s on 16 vCPUs (AMD EPYC).", "pydefect, finite-size charge corrections, 13 runs: 2 to 3 s each on 4 vCPUs, summing to 27 s.", "Its runs, timed or not, include those on the perfect crystal, and the semilocal search for the defect's structures."]}}